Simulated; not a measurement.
{"formula": "Y3Ag3TiS8", "space_group": "R-3m", "property": "Seebeck coefficient against doping and temperature", "of": {"carriers": "holes"}, "method": {"name": "Boltzmann equation at a constant relaxation time, on r²SCAN's bands with spin–orbit coupling", "program": "The DFT code and BoltzTraP2 26.3.1", "known_error": "In our tests on 18 doped crystals with gaps under 1 eV in r²SCAN, it missed 76 measured coefficients by 24 μV/K in the median, and nine in ten by under 100."}, "notes": ["BoltzTraP2 interpolated the bands from 251 k-points that symmetry leaves distinct, and misses further points near the edges by about 1 meV.", "Each mass is that of one parabolic band with as many holes and the same conductivity or Seebeck coefficient. Those are of the holes alone, and count the undoped crystal's own among them.", "The values without an axis are for grains of all orientations side by side.", "While one sign of carrier conducts, the coefficient depends on how the relaxation time changes with energy, and not on its length. The second set of values has scattering in proportion to the density of states, which in doped crystals missed measurements by more, nearly always falling short, and sometimes had the wrong sign.", "The highest power factor is sought among the dopings of 10¹⁷ to 10²¹ per cm³ that give the coefficient the carriers' own sign, and leave the Fermi level within 0.5 eV of the gap.", "Doping only moves the Fermi level in the static crystal's bands, which is crude at 10²¹ per cm³. Phonon drag and polarons are left out, and whether the crystal can be so doped or so heated isn't calculated.", "The remaining notes are on the crystal's structure and ground state.", "r²SCAN puts Cu's and Ag's filled d levels too high, so such a compound's gap is typically 0.6 to 1.1 eV too narrow, and can close."], "caution": "Some of these results are doubtful; see the notes after them.", "values": {"net_doping_per_cm3": [1e+18, 1e+19, 1e+20, 1e+21], "seebeck_coefficient_microvolt_per_K": {"300 K": [613, 415, 221, 52], "600 K": [679, 485, 288, 109], "900 K": [466, 504, 335, 150]}, "seebeck_coefficient_with_scattering_by_density_of_states_microvolt_per_K": {"300 K": [565, 369, 193, 32], "600 K": [650, 454, 258, 63], "900 K": [535, 476, 290, 93]}, "seebeck_coefficient_by_axis_microvolt_per_K": {"a": {"300 K": [612, 415, 221, 53], "600 K": [678, 486, 289, 111], "900 K": [426, 499, 336, 153]}, "c": {"300 K": [614, 416, 222, 51], "600 K": [680, 485, 287, 106], "900 K": [537, 512, 332, 146]}}, "conductivity_over_relaxation_time_1e18_per_ohm_m_s": {"300 K": [0.04, 0.4, 4.0, 36], "600 K": [0.038, 0.38, 3.7, 34], "900 K": [0.15, 0.38, 3.4, 30]}, "conductivity_over_relaxation_time_by_axis_1e18_per_ohm_m_s": {"a": {"300 K": [0.037, 0.37, 3.7, 33], "600 K": [0.035, 0.35, 3.4, 31], "900 K": [0.14, 0.35, 3.1, 28]}, "c": {"300 K": [0.046, 0.46, 4.6, 41], "600 K": [0.044, 0.43, 4.3, 39], "900 K": [0.16, 0.43, 3.9, 35]}}, "undoped_seebeck_coefficient_microvolt_per_K": {"600 K": 558, "900 K": 435}, "undoped_seebeck_coefficient_with_scattering_by_density_of_states_microvolt_per_K": {"600 K": 770, "900 K": 536}, "undoped_seebeck_coefficient_by_axis_microvolt_per_K": {"a": {"600 K": 477, "900 K": 386}, "c": {"600 K": 708, "900 K": 526}}, "undoped_conductivity_over_relaxation_time_1e18_per_ohm_m_s": {"600 K": 0.0045, "900 K": 0.13}, "undoped_conductivity_over_relaxation_time_by_axis_1e18_per_ohm_m_s": {"a": {"600 K": 0.0044, "900 K": 0.13}, "c": {"600 K": 0.0047, "900 K": 0.14}}, "undoped_carriers_of_each_sign_per_cm3": {"600 K": 9.8e+16, "900 K": 3.3e+18}, "fermi_level_below_the_valence_band_top_eV": {"300 K": [-0.12, -0.06, 0.01, 0.15], "600 K": [-0.29, -0.17, -0.04, 0.14], "900 K": [-0.38, -0.3, -0.12, 0.1]}, "conductivity_mass_in_electron_masses": {"300 K": [0.7, 0.7, 0.71, 0.79], "600 K": [0.75, 0.75, 0.76, 0.83], "900 K": [0.83, 0.83, 0.84, 0.92]}, "seebeck_mass_in_electron_masses": {"300 K": [2.5, 2.5, 2.5, 1.8], "600 K": [2.2, 2.2, 2.1, 2.0], "900 K": [2.1, 2.1, 2.1, 2.0]}, "highest_power_factor_over_relaxation_time_1e10_W_per_m_K2_s": {"300 K": 21, "600 K": 44, "900 K": 69}, "doping_at_that_power_factor_per_cm3": {"300 K": 2e+20, "600 K": 5e+20, "900 K": 9e+20}, "seebeck_coefficient_at_that_power_factor_microvolt_per_K": {"300 K": 165, "600 K": 162, "900 K": 161}, "gap_of_these_bands_eV": 0.9}, "structure": {"cell": {"a": 7.798, "c": 18.936}, "sites": [["Ag", "9d", 0.5, 0, 0.5], ["Y", "9e", 0.5, 0, 0], ["Ti", "3a", 0, 0, 0], ["S", "6c", 0, 0, 0.2527], ["S", "18h", 0.1522, 0.8478, 0.0742]], "relaxed_in": "r²SCAN", "starting_structure": "a calculated one from the Alexandria database"}, "ground_state": {"method": "r²SCAN", "program": "dft", "energy_above_hull_meV_per_atom": 65, "magnetic_order": "none"}, "notes_on_the_results": {"notes": ["The undoped crystal's own electrons and holes change the coefficient by 10 μV/K or more up to 10¹⁹ per cm³ at 900 K, and the second set's often at heavier doping and lower temperature too. Those values hang on the gap, and on giving electrons and holes the same relaxation time. r²SCAN usually makes a gap too narrow. HSE06 gives these bands a gap of 1.70 eV.", "The bands have a gap of 0.90 eV, against a gap of 0.90 eV without spin–orbit coupling.", "Within 0.3 eV of their top, the valence bands have maxima at the zone-boundary point k = (0.5, 0, 0.5) (3 valleys), at the zone-boundary point k = (0, 0, 1.5) (one valley, 0.16 eV lower), at the zone-boundary point k = (0, 0, 1.5) (one valley, 0.18 eV lower), at the zone-boundary point k = (0.5, 0, 0.5) (3 valleys, 0.19 eV lower) and further off at other points. Here k is in the reciprocal axes of the conventional cell. Valleys with a barrier of under 15 meV between them count as one.", "The undoped values hang on the gap, and the coefficient above all on the assumption that electrons and holes have the same relaxation time. At 600 K they hold only for a perfect crystal, since a real one's defects can outnumber so few carriers. At 300 K the gap is too wide for the sums to give them."]}, "run_times": {"this_property": ["r²SCAN+SOC single point with band energies, 3 runs (15 atoms, 4×4×4 k-mesh): from 24 s (bands at 19 k-points) to 1.7 min (bands at 128 k-points) on 16 vCPUs (Intel Xeon), summing to 3.1 min.", "BoltzTraP2, band interpolation and Boltzmann transport (15 atoms, 10 bands, 251 irreducible k-points): 4 s on 4 vCPUs (Intel Xeon).", "BoltzTraP2, band interpolation and search for valleys (15 atoms, 10 bands, 251 irreducible k-points): 3 s on 4 vCPUs (Intel Xeon).", "Together these used 50 vCPU-minutes."]}}